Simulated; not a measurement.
{"formula": "Ba3Ta2Se9", "space_group": "P2_1/c", "property": "the gap and the moments in a hybrid functional", "method": {"name": "a hybrid functional, starting from the crystal as relaxed in r²SCAN+rVV10", "program": "dft", "settings": {"hybrid": "B3LYP"}, "run_in": "B3LYP", "as_run": ["The DFT code calculated the crystal as relaxed in r²SCAN+rVV10, with no atom moved, in B3LYP, which has 20% exact exchange at every range, with parameters fitted to molecules."], "in_general": "Bands and any moments are made self-consistent in the hybrid from the ground state's magnetic order, with atoms held and without spin–orbit coupling. The less a crystal screens, the more exact exchange it needs. In our tests against 125 nonmagnetic solids' measured gaps, HSE06 was mostly nearer where PBE0 gave under 5 eV, which averaged 0.5 too wide. PBE0 was nearer above. Beyond 6.5 eV both fell short. The DFT code gives the levels and the moments, and our own scripts find the band edges among them."}, "notes": ["The DFT code calculated the crystal as relaxed in r²SCAN+rVV10, with no atom moved, in B3LYP, which has 20% exact exchange at every range, with parameters fitted to molecules."], "structure": {"cell": {"a": 7.366, "b": 12.394, "c": 17.605, "beta": 97.38}, "sites": [["Ba", "4e", 0.2381, 0.0871, 0.0848], ["Ba", "4e", 0.2475, 0.0638, 0.4175], ["Ba", "4e", 0.2505, 0.7477, 0.7472], ["Ta", "4e", 0.2163, 0.0624, 0.8508], ["Ta", "4e", 0.2757, 0.0682, 0.6527], ["Se", "4e", -0.0006, 0.0232, 0.2501], ["Se", "4e", 0.0073, 0.652, 0.5808], ["Se", "4e", 0.0084, 0.1932, 0.6175], ["Se", "4e", 0.195, 0.5841, 0.0703], ["Se", "4e", 0.2467, 0.2304, 0.7553], ["Se", "4e", 0.3185, 0.5787, 0.4385], ["Se", "4e", 0.4624, 0.21, 0.8798], ["Se", "4e", 0.4954, 0.5136, 0.2566], ["Se", "4e", 0.4897, 0.1611, 0.5816]], "relaxed_in": "r²SCAN+rVV10", "starting_structure": "a measured one from the Crystallography Open Database"}, "values": {"band_gap_by_B3LYP_in_eV": 2.35}, "notes_on_the_results": {"notes": ["Band gap (B3LYP): 2.35 eV, direct, at Γ. r²SCAN+rVV10's own gap is 1.51 eV, and direct."]}, "run_times": {"this_calculation": ["B3LYP single point with band energies (56 atoms, 4 k-points, bands at 2 k-points): 1.8 min on 32 vCPUs (AMD EPYC)."]}}